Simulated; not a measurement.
{"formula": "Sr2CoPdAs4", "space_group": "Amm2", "property": "Bader charges", "method": {"name": "r²SCAN, with Bader's analysis of the density", "program": "our DFT code", "known_error": "In our tests on over 100 crystals, our DFT code's and VASP's mean charges of an element differed by 0.01 e in the median, and by about 0.3 e at most, in perchlorates, where our DFT code's match a calculation with all the electrons."}, "notes": ["Sites are numbered by element in the order of the structure's list, and are given only where an element's atoms differ by 0.05 e or more.", "A Bader charge is not an oxidation state: in a salt it's usually smaller, and in an alloy it also counts how the atoms share the space.", "Our own script averages the atoms' charges, and gives any maximum of the density on a bond between two like atoms of a non-metal or metalloid to those atoms.", "Electrons between the atoms, as in an electride, count as an atom's unless the density has a maximum there.", "The remaining notes are on the crystal's structure and ground state.", "r²SCAN puts the magnetic metals Cr, Fe and Co too low in energy beside many of their compounds, so one that has been made can seem unstable, most of all where that element is among its competing phases.", "r²SCAN can give a metal moments that are too large, or that the real one lacks, and can choose the wrong order."], "values": {"mean_charges_e": {"Sr": 1.43, "Co": 0.12, "Pd": -0.41, "As": -0.64}, "charges_of_unlike_sites_e": {"As1": -0.49, "As2": -0.79, "As3": -0.78, "As4": -0.5}, "mean_basin_volumes_Å3": {"Sr": 18.6, "Co": 13.8, "Pd": 20.0, "As": 24.6}}, "structure": {"cell": {"a": 4.557, "b": 4.447, "c": 16.691}, "sites": [["Sr", "2a", 0, 0, 0], ["Sr", "2b", 0.5, 0, 0.2106], ["Co", "2a", 0, 0, 0.7905], ["Pd", "2b", 0.5, 0, 0.4219], ["As", "2a", 0, 0, 0.3527], ["As", "2a", 0, 0, 0.6502], ["As", "2b", 0.5, 0, 0.5724], ["As", "2b", 0.5, 0, 0.8477]], "relaxed_in": "r²SCAN", "starting_structure": "a calculated one from the Open Quantum Materials Database"}, "ground_state": {"method": "r²SCAN", "program": "our DFT code", "energy_above_hull_meV_per_atom": 58, "magnetic_order": "antiferromagnetic"}, "run_times": {"this_property": ["Our DFT code, r²SCAN single point with Bader charges (16 atoms, 288 k-points, spin-polarised): 2.7 min on 16 vCPUs (AMD EPYC)."]}}